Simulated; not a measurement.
{"formula": "C14H16N2O5S", "space_group": "P-1", "property": "orbital make-up of the electronic states", "method": {"name": "r²SCAN+rVV10, with Löwdin's projections of the states", "program": "our DFT code", "known_error": "In our tests on 61 crystals, our DFT code and VASP agreed within 0.05 eV on a centre and 1 point on a share nine times in ten, but another choice of orbitals often changes a share by 10 to 60% of itself, and typically moves a centre by 0.1 eV, or by 0.3 for an early metal's d and 0.7 for a metal's p."}, "notes": ["Our DFT code projects the states on free atoms' orbitals, made orthogonal by Löwdin's method, and our own script averages over energy, so counts and shares are approximate.", "A shell's centre is the mean energy of the middle 80% of its filled states, over all its element's atoms, and its marks are the means around their 10% and 90% points. Its count includes its share of the bonds, so a formally empty shell has one too.", "What a shell has below the lowest energy that is counted, as in the 2s bands of N, O and F, is left out, so its count can be short.", "Energies are from the valence-band top, and states are counted down to −12 eV. A shell may have gaps between its marks, so its centre is a mean and needn't be a level. Weight in a distant band can pull a mark far out, and the centre too.", "The shares of the highest filled and the lowest empty state are means over any states that are degenerate with them. Those within 0.3 eV can differ, since a flatter band nearby can outweigh that state.", "The rest of the states lies in shells that aren't named, such as most elements' outer s, or in no orbital, as between the atoms.", "The remaining notes are on the crystal's structure and ground state.", "In a crystal of molecules, the gap in r²SCAN+rVV10 was typically 35 to 45% narrower than by G₀W₀ in our tests."], "values": {"filled_shells": {"C 2p": {"electrons_per_atom": 2.6, "centre_eV": -5.44, "lower_mark_eV": -9.4, "upper_mark_eV": -1.6}, "H 1s": {"electrons_per_atom": 0.6, "centre_eV": -5.86, "lower_mark_eV": -9.8, "upper_mark_eV": -3.1}, "O 2p": {"electrons_per_atom": 4.4, "centre_eV": -4.74, "lower_mark_eV": -8.7, "upper_mark_eV": -1.6}, "N 2p": {"electrons_per_atom": 3.6, "centre_eV": -3.99, "lower_mark_eV": -9.8, "upper_mark_eV": -1.4}, "S 3p": {"electrons_per_atom": 3.8, "centre_eV": -2.73, "lower_mark_eV": -6.2, "upper_mark_eV": -0.2}}, "shares_within_0.3_eV_of_the_valence_band_top_percent": {"S 3p": 48, "C 2p": 29, "N 2p": 12, "O 2p": 7, "H 1s": 3, "the rest": 1}, "shares_within_0.3_eV_of_the_conduction_band_bottom_percent": {"C 2p": 71, "O 2p": 20, "N 2p": 2, "H 1s": 1, "S 3p": 1, "the rest": 5}, "shares_of_the_highest_filled_state_percent": {"S 3p": 54, "C 2p": 22, "N 2p": 16, "O 2p": 4, "H 1s": 3, "the rest": 1}, "shares_of_the_lowest_empty_state_percent": {"C 2p": 70, "O 2p": 20, "N 2p": 3, "H 1s": 1, "the rest": 6}}, "structure": {"cell": {"a": 6.72, "b": 10.17, "c": 10.719, "alpha": 77.41, "beta": 86.84, "gamma": 89.22}, "sites": [["C", "2i", 0.0177, 0.3307, 0.3905], ["C", "2i", 0.1656, 0.289, 0.0106], ["C", "2i", 0.1854, 0.5717, 0.2556], ["C", "2i", 0.18, 0.9967, 0.7321], ["C", "2i", 0.2185, 0.1308, 0.6796], ["C", "2i", 0.284, 0.6827, 0.1791], ["C", "2i", 0.2858, 0.4501, 0.2651], ["C", "2i", 0.2883, 0.9118, 0.0745], ["C", "2i", 0.3319, 0.9003, 0.7332], ["C", "2i", 0.4072, 0.1719, 0.6241], ["C", "2i", 0.4434, 0.3147, 0.5688], ["C", "2i", 0.4429, 0.9249, 0.3767], ["C", "2i", 0.4542, 0.4451, 0.86], ["C", "2i", 0.4785, 0.0591, 0.3219], ["H", "2i", 0.0193, 0.3846, 0.468], ["H", "2i", 0.0173, 0.7749, 0.5711], ["H", "2i", 0.0185, 0.2902, 0.0587], ["H", "2i", 0.0386, 0.5811, 0.299], ["H", "2i", 0.0336, 0.9635, 0.7737], ["H", "2i", 0.0905, 0.6257, 0.6788], ["H", "2i", 0.1022, 0.2051, 0.6809], ["H", "2i", 0.1647, 0.2262, 0.9403], ["H", "2i", 0.1853, 0.9961, 0.068], ["H", "2i", 0.277, 0.2528, 0.0803], ["H", "2i", 0.2969, 0.8937, 0.42], ["H", "2i", 0.3147, 0.886, 0.9816], ["H", "2i", 0.37, 0.5581, 0.5312], ["H", "2i", 0.3979, 0.7069, 0.7821], ["H", "2i", 0.3626, 0.1341, 0.3224], ["H", "2i", 0.4289, 0.9356, 0.1105], ["O", "2i", 0.1914, 0.8018, 0.1631], ["O", "2i", 0.213, 0.3316, 0.329], ["O", "2i", 0.2878, 0.773, 0.7901], ["O", "2i", 0.3237, 0.4043, 0.5849], ["O", "2i", 0.3871, 0.659, 0.4993], ["N", "2i", 0.4627, 0.6763, 0.1215], ["N", "2i", 0.467, 0.4402, 0.209], ["S", "2i", 0.2175, 0.4609, 0.9316]], "relaxed_in": "r²SCAN+rVV10", "starting_structure": "a measured one from the Crystallography Open Database"}, "ground_state": {"method": "r²SCAN+rVV10", "program": "our DFT code", "energy_above_hull_meV_per_atom": 204, "magnetic_order": "none"}, "run_times": {"this_property": ["Our DFT code, r²SCAN+rVV10 single point with density of states (76 atoms, 36 k-points, 324-point k-mesh for the density of states): 5.3 min on 16 vCPUs (Intel Xeon)."]}}